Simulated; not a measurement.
{"formula": "MgBeSn2As4", "space_group": "I-4", "property": "point defect", "of": {"defect": "Sm on Mg's site"}, "method": {"name": "HSE06 supercell at one k-point, with the atoms held where r²SCAN+rVV10 left them after a search in PBEsol, and corrected for its size, with the 4f electrons of Sm held in the core, as many as Sm³⁺ has", "program": "VASP 6.6.1, with our DFT code for the band gap and the permittivities, and pydefect 0.10.1 for the correction", "known_error": "This sort of defect wasn't checked systematically, but donors' levels deeper than 0.1 eV were 0.3 eV from measured ones on average, and anion vacancies' 0.5 eV; any level at which the 4f shell of Sm gains or loses an electron is missing, and so is any charge that needs one."}, "notes": ["Charges from +1 to −1 were calculated, in a supercell of 48 atoms whose images lie 10.9 Å apart. There, at one mean-value k-point, away from Γ, VASP relaxed nine defect structures with PBEsol, and then, with r²SCAN+rVV10, the best at each charge that the defect held. A relaxation stops, often at its first step in the second functional, once it is predicted to gain under 4 meV more in the first or 8 meV in the second, and that gain is counted. One that runs out of steps may have up to 50 meV left. The size correction (after Kumagai and Oba) uses a static permittivity of 13.0 to 13.3 by axis.", "Only the nearest neighbours are listed, so longer bonds may be left out.", "A shallow level's depth isn't the hybrid's own, since the model takes its mass and permittivity from the study in r²SCAN.", "The remaining notes are on the crystal's structure and ground state.", "With spin–orbit coupling a gap in r²SCAN+rVV10 is usually too narrow, so it needn't be nearer the real one than the gap without."], "caution": "The crystal's structure or ground state is in some doubt; see the notes after the results.", "structure": {"cell": {"a": 5.787, "c": 11.729}, "sites": [["Mg", "2a", 0, 0, 0], ["Be", "2c", 0, 0.5, 0.25], ["Sn", "2b", 0, 0, 0.5], ["Sn", "2d", 0, 0.5, 0.75], ["As", "8g", 0.2217, 0.273, 0.1341]], "relaxed_in": "r²SCAN+rVV10", "starting_structure": "a calculated one from the Open Quantum Materials Database"}, "values": {"host_band_gap_eV": 1.27, "stable_charges": [1, 0], "transition_levels": [{"charges": "+1/0", "above_valence_band_eV": 1.26, "below_conduction_band_eV": 0.01, "kind": "shallow donor"}]}, "ground_state": {"method": "r²SCAN+rVV10", "program": "our DFT code", "energy_above_hull_meV_per_atom": 23, "magnetic_order": "none"}, "notes_on_the_results": {"notes": ["VASP then ran HSE06 on three of the defect's structures and on the perfect cell, with the atoms held. Those are the states that were stable in r²SCAN or might become so, and the hybrid hasn't tested any other charge. The valence-band top is the perfect cell's highest level, moved by r²SCAN's step from its k-point to the true top, and the gap of 1.3 eV is HSE06's by our DFT code. These values leave out spin–orbit coupling, which narrows the ground state's gap by 0.10 eV.", "As the Fermi level rises through the gap, the defect's charge goes from +1 to 0. (+1/0) is shallow: no deeper state of its electron was found, and a hydrogen-like model with a calculated band mass of 0.13 free-electron masses binds it by roughly 0.01 eV. No negative state was found to be stable in the gap (though the crossing (+1/−1) lies only 0.17 eV inside the conduction band).", "Counting from the valence-band top, the study from r²SCAN+rVV10's energies, in the same gap, has (+1/0) shallow, about 0.01 eV from the conduction-band bottom by a hydrogen-like model.", "At a charge of +1, it has 4 As at 2.80 Å, where Mg had 4 As at 2.57 Å.", "The 4f electrons of Sm are held in the core, so any band edge, level or trapping that they would bring is left out. At a charge of −1 the extra electrons spread widely from each of the search's usual starting structures that settled in PBEsol, whose conduction band lies too low. So three distorted starting structures were relaxed again at a k-point where that band lies 0.16 eV higher. The lowest structure that kept those electrons localised wasn't the best at that charge back at the usual k-point. A DX centre isn't ruled out.", "The remaining notes are on the crystal's structure and ground state.", "At its size, the gap in r²SCAN+rVV10 is typically 20 to 40% too narrow, by our tests, and can be under half the real one."]}, "run_times": {"this_property": ["Our DFT code, r²SCAN single point, 2 runs (8 atoms): 7 s (200 k-points) and 8 s (4×4×4 k-mesh) on 4 vCPUs.", "Our DFT code, r²SCAN single point with band energies, 2 runs (8 atoms, 128 k-points): 10 s (bands at 8 k-points) and 16 s (bands at 97 k-points) on 4 vCPUs.", "Our DFT code, HSE06 single point with band energies (8 atoms, 75 k-points, bands at 2 k-points): 49 s on 16 vCPUs (AMD EPYC).", "Our DFT code, r²SCAN single point with band energies (8 atoms, 5×5×5 k-mesh, bands at 4 k-points): 8 s on 4 vCPUs (Intel Xeon 6975P-C).", "Our DFT code, r²SCAN DFPT Γ-point phonons, permittivity and Born charges with their ground state (8 atoms, 128 k-points, 9×9×9 k-mesh for the density and further k-points of its own for the field's response): 9.2 min on 4 vCPUs (Intel Xeon Platinum 8259CL).", "pydefect, finite-size charge corrections, 11 runs: 2 to 3 s each on 4 vCPUs (AMD EPYC), summing to 24 s.", "Its runs, timed or not, include those on the perfect crystal, and the semilocal search for the defect's structures."]}}